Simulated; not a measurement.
{"formula": "La2ZnAl", "space_group": "Fm-3m", "property": "orbital make-up of the electronic states", "method": {"name": "r²SCAN, with Löwdin's projections of the states", "program": "our DFT code", "known_error": "In our tests on 61 crystals, our DFT code and VASP agreed within 0.05 eV on a centre and 1 point on a share nine times in ten, but another choice of orbitals often changes a share by 10 to 60% of itself, and typically moves a centre by 0.1 eV, or by 0.3 for an early metal's d and 0.7 for a metal's p."}, "notes": ["Our DFT code projects the states on free atoms' orbitals, made orthogonal by Löwdin's method, and our own script averages over energy, so counts and shares are approximate.", "A shell's centre is the mean energy of the middle 80% of its filled states, over all its element's atoms, and its marks are the means around their 10% and 90% points. Its count includes its share of the bonds, so a formally empty shell has one too.", "In our tests against measurement (in arXiv:1505.05245 and arXiv:2007.11150), r²SCAN put the d states of Zn and Cd 1.6 to 3.2 eV too high.", "Energies are from the Fermi level, and states are counted down to −12 eV, or −17 for La 5d, Zn 3d and Al 3p. A shell may have gaps between its marks, so its centre is a mean and needn't be a level. Weight in a distant band can pull a mark far out, and the centre too.", "Densities of states are of both spins, and are converged to about 5%, except beside narrow peaks and in dips. Those at the Fermi level are averaged over about 0.1 eV, so beside a steep edge they take in its tail.", "The rest of the states lies in shells that aren't named, such as most elements' outer s, or in no orbital, as between the atoms. Most metals' empty p shells aren't projected on, so their neighbours' counts and shares take in part of that weight.", "The d shell of La is wide enough to take in part of the neighbours' states, so its weight in the filled states and at the Fermi level can be too high.", "The f shell of La is empty in the free atom, so its count is mixed in from other states, and its weight in the filled states and at the Fermi level depends much on the projection."], "structure": {"cell": {"a": 7.592}, "sites": [["La", "8c", 0.25, 0.25, 0.25], ["Zn", "4a", 0, 0, 0], ["Al", "4b", 0.5, 0.5, 0.5]], "relaxed_in": "r²SCAN", "starting_structure": "a calculated one from the Alexandria database"}, "values": {"filled_shells": {"La 5d": {"electrons_per_atom": 2.4, "centre_eV": -1.64, "lower_mark_eV": -4.4, "upper_mark_eV": -0.2}, "La 4f": {"electrons_per_atom": 0.1, "centre_eV": -0.88, "lower_mark_eV": -3.2, "upper_mark_eV": -0.1}, "Zn 3d": {"electrons_per_atom": 10.0, "centre_eV": -7.18, "lower_mark_eV": -7.2, "upper_mark_eV": -7.1}, "Al 3p": {"electrons_per_atom": 2.2, "centre_eV": -1.19, "lower_mark_eV": -3.0, "upper_mark_eV": -0.2}}, "states_at_the_fermi_level_per_eV_per_atom": 0.97, "mean_states_per_eV_per_atom_in_ranges_from_the_fermi_level": {"−1.5 to 0 eV": 0.89, "−0.3 to 0 eV": 1.02, "0 to 0.3 eV": 0.71, "0 to 1.5 eV": 0.96}, "shares_at_the_fermi_level_percent": {"La 5d": 66, "Al 3p": 16, "La 4f": 7, "the rest": 12}, "states_at_the_fermi_level_per_eV_per_atom_of_its_element": {"La 5d": 1.27, "La 4f": 0.13, "Zn 3d": 0.014, "Al 3p": 0.6}}, "ground_state": {"method": "r²SCAN", "program": "our DFT code", "energy_above_hull_meV_per_atom": 43, "magnetic_order": "none"}, "notes_on_the_results": {"notes": ["Within 1.5 eV of the Fermi level the density of states, per eV and atom and averaged over about 0.1 eV, is highest (1.95) at +1.05 eV. Within 1.5 eV of the Fermi level it is lowest (0.24) at +0.55 eV."]}, "run_times": {"this_property": ["Our DFT code, r²SCAN single point with density of states (4 atoms, 8×8×8 k-mesh, 15×15×15 k-mesh for the density of states): 7 s on 4 vCPUs (AMD EPYC)."]}}